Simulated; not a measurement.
{"formula": "Ba3GeS5", "space_group": "I4/mcm", "property": "phonon spectrum", "method": {"name": "harmonic phonons by finite displacements in r²SCAN+rVV10", "program": "The DFT code for the forces and phonopy 4.13 for the interpolation, with our own scripts for the force constants and sums", "known_error": "In our tests of r²SCAN on insulators without moments, the highest optical frequency at Γ, without any longitudinal shift, was typically 1.3% from the measured one (91 crystals) and the entropy at 298 K 1.2% (62), with nine in ten within about 6 and 4%, but one soft polar mode was 30% too low."}, "notes": ["The force constants are from frozen waves at 4 distinct wavevectors, on a superlattice that is at least 16 Å across.", "The LO–TO splitting is from Born charges and ε∞ found by perturbation theory with r²SCAN.", "The optical frequencies at Γ are without the shift of the longitudinal modes.", "The sums over the modes are given whether or not the crystal survives to each temperature, and leave out anharmonicity and thermal expansion.", "An instability between the calculated wavevectors could be missed, as could a weak one to a uniform strain.", "The Debye temperature is that of a Debye spectrum with the same mean frequency, and can lie far from the usual one, which rests on the sound waves.", "The dispersion's lines are in the reciprocal axes of the conventional cell, and run from Γ up to the wave that doubles the primitive cell. A point with * is interpolated, which is least sure for the lowest branches, and can make a real mode imaginary. At ζ = 0 the longitudinal modes have their shift for that direction.", "Wavevectors q are in the reciprocal axes of the conventional cell.", "The remaining notes are on the crystal's structure and ground state.", "The gap in r²SCAN+rVV10 is typically 20 to 30% too narrow, by our tests."], "values": {"has_imaginary_modes": false, "highest_frequency_cm-1": 447, "optical_frequencies_at_gamma_cm-1": [50, 52, 52, 56, 65, 65, 67, 67, 75, 75, 76, 81, 86, 86, 96, 101, 104, 104, 106, 112, 112, 118, 118, 118, 122, 132, 132, 133, 133, 156, 171, 178, 183, 183, 193, 193, 200, 200, 209, 212, 215, 215, 223, 402, 402, 403, 404, 409, 409, 418, 421], "highest_longitudinal_frequency_at_gamma_cm-1": 447, "frequencies_at_zone_boundary_cm-1": {"q = (0, 0, 1)": [29, 57, 57, 57, 57, 57, 64, 64, 65, 74, 80, 80, 83, 87, 87, 88, 89, 92, 92, 97, 97, 101, 101, 101, 113, 125, 130, 131, 134, 134, 134, 138, 156, 159, 180, 184, 184, 192, 192, 204, 204, 217, 217, 217, 220, 222, 400, 400, 404, 407, 413, 413, 415, 446], "q = (1/2, 1/2, 0)": [36, 49, 50, 51, 58, 59, 59, 70, 70, 71, 72, 74, 74, 82, 88, 88, 90, 91, 98, 99, 103, 103, 109, 109, 119, 126, 126, 130, 130, 130, 135, 137, 138, 154, 184, 188, 188, 189, 195, 195, 205, 209, 214, 214, 226, 237, 399, 402, 404, 404, 412, 418, 420, 429], "q = (1/2, 0, 1/2)": [42, 42, 51, 51, 57, 57, 65, 65, 68, 68, 76, 76, 79, 79, 86, 86, 92, 92, 101, 101, 105, 105, 113, 113, 116, 116, 119, 119, 126, 126, 141, 141, 154, 154, 183, 183, 192, 192, 202, 202, 206, 206, 215, 215, 225, 225, 401, 401, 404, 404, 415, 415, 427, 427]}, "dispersion_cm-1": {"(ζ, 0, 0)": {"ζ = 0": [0, 0, 0, 50, 52, 52, 56, 65, 67, 67, 68, 75, 75, 76, 81, 86, 86, 96, 101, 104, 106, 108, 112, 112, 118, 118, 122, 132, 132, 133, 133, 141, 156, 171, 178, 183, 184, 193, 200, 200, 209, 212, 215, 215, 223, 235, 402, 402, 403, 404, 409, 418, 421, 430], "ζ = 1/2*": [43, 45, 48, 52, 53, 63, 64, 68, 70, 70, 75, 76, 76, 80, 81, 84, 85, 89, 99, 105, 105, 106, 107, 113, 117, 119, 121, 124, 126, 129, 138, 142, 144, 161, 180, 187, 189, 194, 201, 202, 207, 211, 212, 214, 225, 226, 400, 401, 405, 406, 413, 417, 422, 430], "ζ = 1": [29, 57, 57, 57, 57, 57, 64, 64, 65, 74, 80, 80, 83, 87, 87, 88, 89, 92, 92, 97, 97, 101, 101, 101, 113, 125, 130, 131, 134, 134, 134, 138, 156, 159, 180, 184, 184, 192, 192, 204, 204, 217, 217, 217, 220, 222, 400, 400, 404, 407, 413, 413, 415, 446]}, "(ζ, ζ, 0)": {"ζ = 0": [0, 0, 0, 50, 52, 52, 56, 65, 67, 67, 68, 75, 75, 76, 81, 86, 86, 96, 101, 104, 106, 108, 112, 112, 118, 118, 122, 132, 132, 133, 133, 141, 156, 171, 178, 183, 184, 193, 200, 200, 209, 212, 215, 215, 223, 235, 402, 402, 403, 404, 409, 418, 421, 430], "ζ = 1/4*": [29, 36, 46, 52, 52, 54, 61, 62, 64, 73, 73, 76, 79, 79, 80, 85, 89, 92, 98, 103, 104, 105, 109, 111, 121, 121, 124, 125, 132, 132, 135, 136, 147, 168, 177, 185, 191, 195, 195, 205, 205, 206, 212, 214, 225, 238, 400, 402, 404, 404, 411, 418, 421, 430], "ζ = 1/2": [36, 49, 50, 51, 58, 59, 59, 70, 70, 71, 72, 74, 74, 82, 88, 88, 90, 91, 98, 99, 103, 103, 109, 109, 119, 126, 126, 130, 130, 130, 135, 137, 138, 154, 184, 188, 188, 189, 195, 195, 205, 209, 214, 214, 226, 237, 399, 402, 404, 404, 412, 418, 420, 429]}, "(0, 0, ζ)": {"ζ = 0": [0, 0, 0, 50, 52, 52, 65, 65, 67, 67, 70, 75, 75, 76, 81, 86, 86, 96, 101, 104, 104, 106, 112, 112, 118, 118, 118, 128, 132, 132, 133, 156, 171, 177, 178, 183, 183, 193, 193, 200, 200, 212, 215, 215, 223, 225, 402, 402, 403, 404, 409, 409, 421, 447], "ζ = 1/2*": [34, 34, 46, 52, 59, 59, 61, 66, 66, 69, 69, 75, 75, 79, 79, 82, 88, 98, 98, 101, 107, 107, 107, 112, 112, 115, 123, 133, 133, 133, 134, 147, 166, 169, 176, 183, 183, 192, 192, 202, 202, 216, 216, 217, 220, 223, 401, 401, 404, 406, 411, 411, 418, 447], "ζ = 1": [29, 57, 57, 57, 57, 57, 64, 64, 65, 74, 80, 80, 83, 87, 87, 88, 89, 92, 92, 97, 97, 101, 101, 101, 113, 125, 130, 131, 134, 134, 134, 138, 156, 159, 180, 184, 184, 192, 192, 204, 204, 217, 217, 217, 220, 222, 400, 400, 404, 407, 413, 413, 415, 446]}}, "density_of_states": {"bin_width_cm-1": 25, "percent_of_modes": [0, 5, 16, 15, 15, 10, 3, 9, 10, 2, 0, 0, 0, 0, 0, 1, 12, 2]}, "mean_frequency_cm-1": 165, "mean_frequency_by_element_cm-1": {"Ba": 82, "Ge": 219, "S": 204}, "debye_temperature_of_the_mean_frequency_K": 317, "widest_gap_cm-1": 161, "branch_groups": [{"branches": 46, "range_cm-1": [0, 238], "kinetic_energy_percent": {"S": 52, "Ba": 39}}, {"branches": 8, "range_cm-1": [399, 447], "kinetic_energy_percent": {"S": 78, "Ge": 22}}], "zero_point_energy_meV_per_atom": 30.7, "vibrational_free_energy_meV_per_atom": {"50 K": 30, "100 K": 24, "200 K": 2, "298 K": -31, "600 K": -176, "1000 K": -427}, "vibrational_entropy_J_per_K_mol_atoms": {"50 K": 5.5, "100 K": 14.6, "200 K": 28.0, "298 K": 37.0, "600 K": 53.8, "1000 K": 66.3}, "isochoric_heat_capacity_J_per_K_mol_atoms": {"50 K": 9.6, "100 K": 16.6, "200 K": 21.6, "298 K": 23.2, "600 K": 24.5, "1000 K": 24.8}, "isochoric_specific_heat_at_298_K_J_per_g_K": 0.324, "mean_on_site_force_constant_N_per_m": {"Ba": 64, "Ge": 282, "S": 104}, "rms_displacement_along_one_axis_at_298_K_Å": {"Ba": 0.11, "Ge": 0.09, "S": 0.124}, "rms_displacement_along_one_axis_at_0_K_Å": {"Ba": 0.041, "Ge": 0.04, "S": 0.06}, "rms_displacement_by_axis_at_298_K_Å": {"Ba": {"c": 0.116, "perpendicular to c": 0.106}, "Ge": {"c": 0.079, "perpendicular to c": 0.095}, "S": {"c": 0.117, "perpendicular to c": 0.128}}}, "structure": {"cell": {"a": 8.416, "c": 13.759}, "sites": [["Ba", "4a", 0, 0, 0.25], ["Ba", "8h", 0.1638, 0.6638, 0], ["Ge", "4b", 0, 0.5, 0.25], ["S", "4c", 0, 0, 0], ["S", "16l", 0.1453, 0.6453, 0.3482]], "relaxed_in": "r²SCAN+rVV10", "starting_structure": "a calculated one from the Alexandria database"}, "ground_state": {"method": "r²SCAN+rVV10", "program": "dft", "energy_above_hull_meV_per_atom": 18, "magnetic_order": "none"}, "notes_on_the_results": {"notes": ["The zone's boundary is listed only where a wave doubles the cell. The softest mode there has 82% of its kinetic energy on S and 18% on Ba. S moves furthest.", "The remaining notes are on the crystal's structure and ground state.", "The crystal lies 18 meV per atom above another structure of this formula, a measured one (COD 1562237) in space group Pnma."]}, "run_times": {"this_property": ["r²SCAN+rVV10 single point (18 atoms, 4×4×4 k-mesh): 15 s on 4 vCPUs (AMD EPYC).", "r²SCAN+rVV10 single point, 41 runs: from 13 s to 47 s (both of those: 18 atoms, 4×4×4 k-mesh) on 16 vCPUs, summing to 18 min.", "r²SCAN DFPT permittivity and Born charges with their ground state (18 atoms, 32 k-points, further k-points of its own for the field's response): 42 s on 16 vCPUs (Intel Xeon).", "phonopy, phonon spectrum and thermal properties from given force constants (18 atoms): 5 s on 4 vCPUs (Intel Xeon).", "phonopy, phonon density of states from given force constants (18 atoms): 2 s on 4 vCPUs (AMD EPYC).", "phonopy, phonon dispersion from given force constants (18 atoms): 2 s on 4 vCPUs (AMD EPYC).", "Together these used 5.0 vCPU-hours."]}}